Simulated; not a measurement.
{"formula": "MgPd12Pt3", "space_group": "P4/mmm", "property": "Bader charges", "method": {"name": "r²SCAN, with Bader's analysis of the density", "program": "our DFT code", "known_error": "In our tests on over 100 crystals, our DFT code's and VASP's mean charges of an element differed by 0.01 e in the median, and by about 0.3 e at most, in perchlorates, where our DFT code's match a calculation with all the electrons."}, "notes": ["Sites are numbered by element in the order of the structure's list, and are given only where an element's atoms differ by 0.05 e or more.", "A Bader charge is not an oxidation state: in a salt it's usually smaller, and in an alloy it also counts how the atoms share the space.", "Our own script averages the atoms' charges, and gives any maximum of the density on a bond between two like atoms of a non-metal or metalloid to those atoms.", "Electrons between the atoms, as in an electride, count as an atom's unless the density has a maximum there.", "The values leave out spin–orbit coupling.", "The remaining notes are on the crystal's structure and ground state.", "The magnetic orders were compared without spin–orbit coupling, which is strong on Pt, and can change which is lowest."], "caution": "The crystal's structure or ground state is in some doubt; see the notes after the results.", "values": {"mean_charges_e": {"Mg": 1.62, "Pd": -0.08, "Pt": -0.22}, "charges_of_unlike_sites_e": {"Pd1": -0.51, "Pd2": 0.08, "Pd3": 0.05, "Pd4": -0.24, "Pd5": 0.08}, "mean_basin_volumes_Å3": {"Mg": 5.3, "Pd": 15.4, "Pt": 16.9}}, "structure": {"cell": {"a": 3.903, "c": 15.789}, "sites": [["Mg", "1a", 0, 0, 0], ["Pd", "1c", 0.5, 0.5, 0], ["Pd", "1d", 0.5, 0.5, 0.5], ["Pd", "2h", 0.5, 0.5, 0.2496], ["Pd", "4i", 0, 0.5, 0.1252], ["Pd", "4i", 0, 0.5, 0.3756], ["Pt", "1b", 0, 0, 0.5], ["Pt", "2g", 0, 0, 0.252]], "relaxed_in": "r²SCAN", "starting_structure": "a calculated one from the Alexandria database"}, "ground_state": {"method": "r²SCAN", "program": "our DFT code", "energy_above_hull_meV_per_atom": 26, "magnetic_order": "ferromagnetic", "kind_of_order_is_decided_in_this_method": false}, "notes_on_the_results": {"notes": ["The remaining notes are on the crystal's structure and ground state.", "The magnetic order is undecided, since the lowest states are too close to rank with confidence. DFT often gives a metal weak moments that the real one lacks, so this one's may not be real.", "Spin–orbit coupling takes the ground state's largest spin moment from 0.36 to 0.15 μB."]}, "run_times": {"this_property": ["Our DFT code, r²SCAN single point with Bader charges (16 atoms, 1,152 k-points, spin-polarised): 3.3 min on 16 vCPUs (Intel Xeon)."]}}